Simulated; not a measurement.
{"formula": "BaMgP2", "space_group": "Cm", "property": "band gap", "method": {"name": "HSE06, without phonons or spin–orbit coupling", "program": "dft", "known_error": "In our tests HSE06 closed several narrow gaps, of up to 0.3 eV, and an optical one of 0.75 eV. A zero can also be false where the real crystal has a lower symmetry."}, "structure": {"cell": {"a": 23.001, "b": 4.098, "c": 4.313, "beta": 100.3}, "sites": [["Ba", "2a", 0, 0, 0], ["Ba", "2a", 0.2126, 0, 0.2261], ["Mg", "2a", 0.3565, 0, 0.86], ["Mg", "2a", 0.854, 0, 0.3576], ["P", "2a", 0.1101, 0, 0.6176], ["P", "2a", 0.4207, 0, 0.4211], ["P", "2a", 0.598, 0, 0.357], ["P", "2a", 0.789, 0, 0.7955]], "relaxed_in": "r²SCAN+rVV10", "starting_structure": "a calculated one from the Alexandria database"}, "values": {"band_gap_eV": 0.0}, "ground_state": {"method": "r²SCAN+rVV10", "program": "dft", "energy_above_hull_meV_per_atom": 106, "band_gap_eV": 0.0, "magnetic_order": "none"}, "notes_on_the_results": {"notes": ["The valence and conduction bands overlap, by at least 0.21 eV."]}, "run_times": {"this_property": ["HSE06 single point with band energies (8 atoms, 100 k-points, bands at 10 k-points): 39 s on 16 vCPUs (Intel Xeon)."]}}